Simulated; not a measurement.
{"material": "amorphous SiO₂", "defect": "Y in place of Si", "method": "These results are calculated by density functional theory, in the hybrid HSE06 unless a key names another functional. The film is modelled by 6 periodic cells, with no surface, which were chosen from 12 for a low energy, a wide gap and few dangling bonds. First the learned potential PET-MAD-S 1.6 quenched them from the melt at about 80 K/ps, with springs to keep hot anions from pairing. r²SCAN then aged each by keeping whichever of over 100 local disturbances lowered it, and r²SCAN+rVV10 relaxed it to zero stress. Plain r²SCAN then relaxed its atoms once more. Each site is a random Si atom of a cell. The film only relaxes about the defect, and isn't melted or annealed with it, so an impurity that was there during growth may be bonded otherwise. Our plane-wave PAW DFT code relaxed each charge at fixed volume and spin, first in r²SCAN (500 eV) from distorted starts and from the neighbouring charges' structures, and then in HSE06 (450 eV) from the best of those, at the k-point (¼, ¼, ¼), with Γ too for the band edges. Spin–orbit coupling and zero-point motion are left out. Charged cells have Kumagai and Oba's correction, and vertical levels that of Gake et al., both in our own code, with the film's dielectric constants from perturbation theory in r²SCAN, at Γ in one to three of its cells.", "known_error": "In our tests, mostly on vacancies, H and main-group guests in oxides and nitrides, a site's thermodynamic level in HSE06 moved by 0.05 eV in VASP at the same structures (root mean square), by 0.2 in a cell four times as large, and by 0.2 with 60% more starts, which moved a mean of six sites by 0.1. Most hardly moved, and a few by 1 eV or more. Those starts moved HSE06's vertical levels by 0.4 eV, and formation energies in both HSE06 and r²SCAN by 0.2, apart from two sites in Si₃N₄. Where we compared them, HSE06's gaps of such cells lay from about 1.5 eV under measured ones (SiO₂ and AlN) to about 1 over (Nb₂O₅), so whether a level near an edge is in a real film's gap isn't settled.", "check_against_measurements": "In HSE06, eleven vertical levels in amorphous oxides were 0.9 eV from measured absorption, photoemission and detrapping energies (root mean square), which misses our bar of 0.6, though an absorption also has the attraction that these leave out. The error in a change was 1.2 eV, against 2.1 for predicting none. HSE06's thermodynamic levels in two silicate glasses failed against redox potentials in melts: under 80% of pairs were in order, and changes were worse than predicting none. A melt compensates each charge and these cells don't, and the errors follow the defect's charge, by about 1 eV for each unit.", "warnings": ["Some of these results are doubtful; see the notes after them."], "definitions": "A level is the Fermi level at which two relaxed charges are equal in energy, whatever barrier lies between them. A vertical level keeps the atoms of its first charge, and has no attraction between electron and hole. Each method's edges are its own highest filled and lowest empty levels of the same cell with nothing added. They can be tail states, and they and the film's own traps can lie on the miscoordinated atoms that a fast quench leaves. U is the level at which a charge gains an electron less that at which it loses one. It is given only at sites where every carrier is on or beside the defect, and the spin on the Y changes in both steps with no bond between anions made or broken, so its mean needn't be the difference of the mean levels. A carrier counts as spread if under about half of it lies in a sphere of 15 atoms' volume. So small a cell can't hold a shallow, hydrogen-like state. A state with no unpaired electron is spin-restricted. Each method has its own state of each charge, which is the lowest that it found, except that one with a spread carrier has to be 0.7 eV lower to count, and one with a carrier trapped elsewhere 0.5 eV. Charges that weren't tried can be lower, as the film itself can trap further carriers. A bond is any contact within 0.45 Å of the covalent radii's sum that no third atom bridges at over 80°. Formation energies have the Fermi level at the method's own valence edge, and exchange atoms with hcp Y and Si. They leave out what the glass itself gained, where undoing the defect shows a gain. If the Y held all the change, its formal valence would be the charge plus 4. An atom's spin or share is that in its Voronoi cell.", "charges_tried": ["0", "−1"], "site": "6 of 6", "place_angstrom": [-0.22, 8.99, 2.05], "bonds_of_the_Si_that_was_there_in_r2scan": "O at 1.60, O at 1.62, O at 1.67, O at 1.67 Å", "the_host_cells_atoms_by_number_of_bonds_in_r2scan": {"O": {"2": 72}, "Si": {"4": 36}}, "structure_before_relaxing_made_from_the_r2scan_host": {"lattice_angstrom": [[11.895, -0.315, -0.535], [-0.315, 11.763, -0.245], [-0.535, -0.245, 11.568]], "positions_angstrom": {"O1": [7.01, 2.31, 7.44], "O2": [3.79, 7.68, 5.48], "O3": [6.27, 6.72, 5.61], "O4": [5.13, 6.77, 0.76], "O5": [3.93, 9.84, 2.13], "O6": [6.2, 2.15, 0.77], "O7": [4.77, 0.91, 2.58], "O8": [8.99, 0.63, 6.83], "O9": [10.83, 5.07, 5.82], "O10": [11.4, 1.51, 8.77], "O11": [4.18, 3.23, 3.4], "O12": [0.66, 2.2, 5.0], "O13": [10.05, 10.08, 6.47], "O14": [0.04, 6.63, 8.41], "O15": [2.13, 10.5, 0.28], "O16": [8.41, 5.44, 6.81], "O17": [2.08, 1.24, 6.97], "O18": [3.14, 10.77, 6.29], "O19": [2.69, 3.73, 0.5], "O20": [10.22, 3.77, 8.01], "O21": [8.09, 3.7, -0.16], "O22": [11.34, 9.87, 0.41], "O23": [8.19, 1.07, -0.55], "O24": [7.39, 6.51, 1.95], "O25": [7.14, 1.1, 5.07], "O26": [2.71, 5.65, 10.67], "O27": [1.07, 5.8, 0.58], "O28": [11.13, 7.71, 5.82], "O29": [10.66, 0.18, 4.89], "O30": [2.34, 1.82, 2.39], "O31": [4.39, 5.68, 4.0], "O32": [10.57, 6.44, 10.13], "O33": [2.72, 7.92, 7.86], "O34": [10.15, 0.17, 10.63], "O35": [3.76, 1.35, 0.21], "O36": [8.92, 3.07, 5.81], "O37": [5.31, 3.92, 5.64], "O38": [3.78, 5.61, 7.1], "O39": [8.96, 4.37, 2.26], "O40": [5.44, 11.28, 0.52], "O41": [9.53, -0.34, 1.28], "O42": [0.64, 4.11, 9.96], "O43": [2.88, 8.02, 0.55], "O44": [6.59, 4.36, 3.34], "O45": [10.07, 8.13, 8.19], "O46": [5.7, 10.63, 5.77], "O47": [10.46, 4.79, 0.2], "O48": [4.04, 7.93, 10.1], "O49": [5.84, 2.22, 9.77], "O50": [2.49, 10.02, 9.41], "O51": [0.55, 3.34, 7.46], "O52": [8.44, 6.0, 4.28], "O53": [2.68, 3.6, 5.96], "O54": [6.37, 9.0, 1.28], "O55": [4.45, 3.1, 7.88], "O56": [3.46, 1.0, 4.77], "O57": [0.42, 8.62, 10.13], "O58": [10.0, 2.28, 0.91], "O59": [5.52, 7.82, 3.32], "O60": [1.1, 1.72, 0.12], "O61": [11.25, 7.17, 1.14], "O62": [8.12, 10.59, 4.76], "O63": [6.15, 10.86, 3.13], "O64": [8.51, 7.96, 6.07], "O65": [1.36, 9.08, 2.39], "O66": [5.13, 0.51, 7.88], "O67": [4.7, 9.65, 8.07], "O68": [0.16, 11.23, 9.79], "O69": [-0.16, 0.5, 3.05], "O70": [0.94, 11.39, 4.85], "O71": [10.65, 9.41, 2.6], "O72": [1.41, 6.48, 6.14], "Si73": [6.69, 2.12, 11.11], "Si74": [2.58, 0.16, 5.86], "Si75": [11.22, 7.31, 8.96], "Si76": [2.59, 9.38, 1.37], "Si77": [11.45, 6.03, 0.0], "Si78": [4.05, 4.07, 6.67], "Si79": [5.48, 10.26, 1.8], "Si80": [9.93, 8.48, 6.62], "Si81": [5.12, 0.99, 1.01], "Si82": [1.14, 10.05, 10.3], "Si83": [6.65, 11.24, 4.6], "Si84": [9.39, 3.79, 0.82], "Si85": [8.01, 1.81, 6.27], "Si86": [10.57, 10.74, 1.59], "Si87": [7.88, 6.53, 5.71], "Si88": [9.61, 0.86, 0.18], "Si89": [4.62, 10.83, 6.95], "Si90": [1.51, 4.69, 11.2], "Si91": [9.32, 11.23, 5.64], "Si92": [5.01, 7.03, 4.63], "Si93": [6.11, 7.49, 1.82], "Si94": [2.91, 6.91, 6.63], "Si95": [7.85, 5.31, 2.94], "Si96": [2.47, 2.16, 0.8], "Si97": [-0.25, 3.35, 8.85], "Si98": [0.13, 0.71, 4.62], "Si99": [1.46, 2.62, 6.36], "Si100": [9.59, 4.33, 6.61], "Si101": [5.17, 4.27, 4.07], "Si102": [5.61, 2.02, 8.21], "Si103": [-0.3, 0.79, 10.53], "Si104": [3.52, 8.88, 8.88], "Si105": [3.64, 1.73, 3.36], "Si106": [3.45, 6.96, 11.27], "Si107": [-0.07, 6.61, 6.78], "Y108": [-0.22, 8.99, 2.05]}}, "gap_in_hse06_ev": 7.48, "gap_in_r2scan_ev": 6.37, "levels": [{"charges": "0/−1", "above_valence_edge_in_hse06_ev": 2.88, "below_conduction_edge_in_hse06_ev": 4.6, "above_valence_edge_in_r2scan_ev": 2.09, "notes_on_hse06": ["Here the spin changes on the atoms beside the Y, and hardly on the Y itself."]}], "vertical_levels": [{"from_charge": "0", "to_charge": "−1", "above_valence_edge_in_hse06_ev": 4.8, "below_conduction_edge_in_hse06_ev": 2.69}, {"from_charge": "−1", "to_charge": "0", "above_valence_edge_in_hse06_ev": 1.37, "below_conduction_edge_in_hse06_ev": 6.11}], "states_in_hse06": [{"charge": "0", "unpaired_electrons": 1, "carriers": "on or beside the defect", "lowest_of_the_charges_tried_at_fermi_levels": "below 2.88 eV", "formation_energy_in_r2scan_ev": 0.47, "bonds_of_the_added_Y": "O at 2.04, O at 2.05, O at 2.23, O at 2.28 Å", "atoms_with_most_spin": [{"atom": "O22", "spin": 0.54, "from_the_added_atom_angstrom": 2.2, "bonds": "Si at 1.62, Y at 2.23 Å"}, {"atom": "O71", "spin": 0.48, "from_the_added_atom_angstrom": 2.3, "bonds": "Si at 1.62, Y at 2.28 Å"}], "unpaired_electrons_tried_in_either_method": [1], "starts": {"HSE06": 3, "r²SCAN": 9}, "largest_force_ev_per_angstrom": 0.012, "relaxed_positions_of_atoms_that_moved_over_0.15_angstrom": {"O5": [4.1, 9.89, 1.95], "O8": [8.86, 0.61, 7.03], "O13": [9.89, 10.01, 6.76], "O15": [1.98, 10.46, 0.4], "O19": [2.88, 3.65, 0.4], "O22": [11.12, 9.66, 1.08], "O23": [8.22, 1.12, -0.72], "O27": [1.18, 5.63, 0.65], "O29": [10.75, 0.16, 5.33], "O32": [10.7, 6.41, 10.35], "O40": [5.68, 11.35, 0.53], "O41": [9.33, -0.36, 1.22], "O45": [9.96, 7.91, 8.31], "O47": [10.58, 4.55, 0.09], "O54": [6.54, 9.0, 1.3], "O61": [11.29, 6.66, 1.5], "O65": [1.76, 9.05, 2.69], "O69": [-0.58, 0.52, 3.3], "O71": [9.88, 9.56, 2.92], "Si75": [11.21, 7.24, 9.09], "Si77": [11.54, 5.85, 0.16], "Si79": [5.65, 10.28, 1.76], "Si80": [9.84, 8.41, 6.78], "Si86": [10.18, 10.74, 1.85], "Si91": [9.26, 11.21, 5.9], "Si98": [0.0, 0.71, 4.78], "Y108": [-0.16, 8.57, 3.24]}}, {"charge": "−1", "unpaired_electrons": 0, "lowest_of_the_charges_tried_at_fermi_levels": "above 2.88 eV", "formation_energy_in_r2scan_ev": 2.56, "correction_included_in_hse06_ev": 0.26, "bonds_of_the_added_Y": "O at 2.09, O at 2.11, O at 2.13, O at 2.18 Å", "unpaired_electrons_tried_in_either_method": [0], "starts": {"HSE06": 1, "r²SCAN": 8}, "largest_force_ev_per_angstrom": 0.032, "relaxed_positions_of_atoms_that_moved_over_0.15_angstrom": {"O5": [4.14, 9.84, 1.99], "O8": [8.9, 0.61, 7.0], "O22": [11.24, 9.85, 0.88], "O29": [10.68, 0.32, 5.2], "O40": [5.61, 11.34, 0.5], "O41": [9.36, -0.38, 1.26], "O47": [10.54, 4.5, -0.03], "O54": [6.57, 9.02, 1.3], "O58": [9.86, 2.2, 0.95], "O61": [11.09, 6.66, 1.36], "O62": [8.09, 10.61, 4.93], "O65": [1.77, 9.04, 2.71], "O69": [-0.48, 0.65, 3.17], "O71": [10.07, 9.8, 3.11], "Si77": [11.43, 5.85, 0.06], "Si79": [5.66, 10.29, 1.76], "Si86": [10.31, 10.74, 1.82], "Si91": [9.29, 11.25, 5.79], "Si98": [-0.02, 0.78, 4.68], "Y108": [-0.3, 8.72, 2.94]}}], "notes_on_the_results": {"warnings": ["HSE06 often shares a hole between two O in silica, as at five of our six sites of Al there, where spin resonance finds it on one."]}}